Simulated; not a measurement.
{"formula": "MnNiRhGe", "space_group": "I-4m2", "property": "magnetic moments under pressure", "method": {"name": "r²SCAN, from cells of slightly less and more volume with the shape and atoms relaxed, at 0 K", "program": "dft", "known_error": "In our tests of r²SCAN on three strongly magnetic metals, the net moment's fall with pressure was within 12% of the measured one in two of them, but three times too small in YFe₂, and in 29 crystals whose d ln m/d ln V was 1 or more, another meta-GGA found no magnetic order in half, and typically differed by a factor of two in the rest."}, "notes": ["The remaining notes are on the crystal's structure and ground state.", "r²SCAN can give a metal moments that are too large, or that the real one lacks, and can choose the wrong order."], "values": {"log_moment_slope_with_log_volume": 0.55, "hydrostatic_bulk_modulus_GPa": 184}, "structure": {"cell": {"a": 3.888, "c": 6.846}, "sites": [["Mn", "2a", 0, 0, 0], ["Ni", "2c", 0, 0.5, 0.25], ["Rh", "2d", 0, 0.5, 0.75], ["Ge", "2b", 0, 0, 0.5]], "relaxed_in": "r²SCAN", "starting_structure": "a calculated one from the Alexandria database"}, "ground_state": {"method": "r²SCAN", "program": "dft", "energy_above_hull_meV_per_atom": 38, "magnetic_order": "ferromagnetic"}, "notes_on_the_results": {"notes": ["With 2% less and more volume (steps of 0.02 in ln V), and the shape and atoms relaxed, in the same magnetic order, the pressure changes by +3.85 and −3.49 GPa, which is a bulk modulus of 184 GPa. Each 1% of volume changes a by 0.40% and c by 0.21%.", "The integral of the spin density's size, which is 1.20 μB per atom, changes by −1.08% when squeezed and by +1.11% when stretched, so d ln m/d ln V is 0.55. The net moment changes by −0.047 and +0.049 μB per formula unit."]}, "run_times": {"this_property": ["r²SCAN relaxation in a fixed cell, 7 runs (4 atoms, 4,500 k-points, spin-polarised, 1 step): 9 to 32 s each on 16 vCPUs, summing to 2.0 min."]}}